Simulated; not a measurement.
{"formula": "CaTi11O20", "space_group": "P-1", "property": "effective masses", "method": {"name": "r²SCAN+U without spin–orbit coupling or phonons, as the bare bands' conductivity masses, averaged over each edge's carriers at 300 K", "program": "The DFT code and BoltzTraP2 26.3.1"}, "notes": ["A carrier's mass is the harmonic mean over directions.", "The distance to the next band is the least at one k-point, among the states within 0.1 eV of the edge.", "The moments are held in their order, which a real crystal may have lost at 300 K. Another order, even of nearly the same energy, can halve or double a heavy mass.", "Values are capped at 50 mₑ. A heavier mass is only rough, and the interpolation's noise can make it far too light.", "The calculated cell is nearly 4 copies of a smaller one. That folds the bands, so the next band can be the same one, brought from another wavevector.", "These masses can depend strongly on the U, and with the same U two codes differed by a quarter in one of our tests. Real carriers in such a crystal may hop as small polarons, which are left out.", "The remaining notes are on the crystal's structure and ground state.", "r²SCAN+U can choose the wrong magnetic order, or give one to a crystal that really has none.", "A U can give moments to a compound with one d electron that really has none, as it does the metal SrVO₃, and VO₂, whose ions really pair."], "caution": "Some of these results are doubtful; see the notes after them.", "values": {"electron_mass_mₑ": 11, "electron_masses_by_direction_mₑ": {"at 10° from b": 4.9, "at 11° from the normal to the ab plane": 14, "normal to the bc plane": "over 50"}, "electron_density_of_states_mass_mₑ": 6.5, "effective_density_of_conduction_states_at_300_K_per_cm3": 4.2e+20, "distance_to_the_next_conduction_band_of_its_spin_eV": 0.01, "hole_mass_mₑ": "over 50", "hole_masses_by_direction_mₑ": {"at 23° from b": "over 50", "at 10° from [01−1]": "over 50", "at 6° from the normal to the bc plane": "over 50"}, "hole_density_of_states_mass_mₑ": 12, "effective_density_of_valence_states_at_300_K_per_cm3": 1e+21, "distance_to_the_next_valence_band_of_its_spin_eV": 0.08}, "structure": {"cell": {"a": 7.204, "b": 7.735, "c": 13.234, "alpha": 90.58, "beta": 92.98, "gamma": 104.35}, "sites": [["Ca", "2i", 0.0729, 0.1514, 0.2334], ["Ti", "2i", 0.1376, 0.3613, 0.714], ["Ti", "2i", 0.1733, 0.5691, 0.0736], ["Ti", "2i", 0.1752, 0.4209, 0.4843], ["Ti", "2i", 0.1845, 0.284, 0.9182], ["Ti", "2i", 0.1911, 0.06, 0.5703], ["Ti", "2i", 0.1851, 0.9229, 0.9991], ["Ti", "2i", 0.2013, 0.8063, 0.4199], ["Ti", "2i", 0.4594, 0.5654, 0.2907], ["Ti", "2i", 0.4825, 0.7754, 0.6305], ["Ti", "2i", 0.4863, 0.7045, 0.8753], ["Ti", "2i", 0.4875, 0.067, 0.7952], ["O", "2i", 0.0058, 0.8371, 0.5254], ["O", "2i", 0.0037, 0.1171, 0.6717], ["O", "2i", 0.0047, 0.3938, 0.8261], ["O", "2i", -0.0032, 0.6791, 0.9729], ["O", "2i", 0.0005, 0.5537, 0.398], ["O", "2i", 0.0228, 0.0418, 0.9033], ["O", "2i", 0.3164, 0.3228, 0.6], ["O", "2i", 0.3138, 0.3785, 0.3684], ["O", "2i", 0.324, 0.6741, 0.5146], ["O", "2i", 0.319, 0.955, 0.6677], ["O", "2i", 0.3252, 0.5342, 0.9538], ["O", "2i", 0.3349, 0.4463, 0.1695], ["O", "2i", 0.3401, 0.8253, 0.0988], ["O", "2i", 0.3334, 0.8817, 0.8742], ["O", "2i", 0.3339, 0.1814, 0.0262], ["O", "2i", 0.333, 0.0526, 0.4523], ["O", "2i", 0.3393, 0.2584, 0.7968], ["O", "2i", 0.358, 0.7615, 0.3041], ["O", "2i", 0.3485, 0.584, 0.7353], ["O", "2i", 0.3807, 0.1167, 0.2344]], "relaxed_in": "r²SCAN+U (U = 1.4 eV on Ti)", "starting_structure": "a guess, made by putting other elements into another crystal's structure, and relaxing or resizing it with learned potentials"}, "ground_state": {"method": "r²SCAN+U", "program": "dft", "energy_above_hull_meV_per_atom": 19, "magnetic_order": "antiferromagnetic", "kind_of_order_is_decided_in_this_method": false}, "notes_on_the_results": {"notes": ["Electrons: 4.90 mₑ at 10° from b, 14.5 at 11° from the normal to the ab plane and 150 normal to the bc plane, with a harmonic mean of 10.7. Their density-of-states mass, with all bands and valleys, is 6.54 mₑ. At the edge's own wavevector, the next band of its spin lies 0.05 eV higher. Among the states within 0.1 eV of the edge, that vertical distance falls to about 0.01 eV.", "Holes: 160 mₑ at 23° from b, 240 at 10° from [01−1] and 1400 at 6° from the normal to the bc plane, with a harmonic mean of 270. Their density-of-states mass, with all bands and valleys, is 11.7 mₑ. At the edge's own wavevector, the next band of its spin lies 0.09 eV lower. Among the states within 0.1 eV of the edge, that vertical distance falls to about 0.08 eV.", "The gap of these bands, 0.57 eV, is well under HSE06's, 1.19, but HSE06 can overstate the gaps of such compounds, so either may be the nearer.", "The real crystal may be a metal, without these band edges.", "The remaining notes are on the crystal's structure and ground state.", "The magnetic order is undecided, since the lowest states are too close to rank with confidence."], "on_the_method": {"known_error": "We have no test on magnets or on bands as narrow as its electrons' and holes', whose masses depend strongly on the functional and the U, and whose real carriers often hop as small polarons."}}, "run_times": {"this_property": ["r²SCAN+U single point with band energies, 7 runs (128 atoms, 36 k-points, spin-polarised): from 3.3 min (bands at 2 k-points) to 22 min (bands at 160 k-points) on 16 vCPUs (AMD EPYC), summing to 1.7 h.", "BoltzTraP2, band interpolation and Boltzmann transport (128 atoms, 60 bands, 111 irreducible k-points): 7 s on 4 vCPUs (AMD EPYC).", "Together these used 27 vCPU-hours."]}}